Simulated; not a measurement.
{"formula": "Cu2SiO3", "space_group": "Imm2", "property": "electric field gradients and quadrupole couplings", "method": {"name": "r²SCAN", "program": "dft", "known_error": "In our tests on 74 crystals, 83 quadrupole couplings of various elements lay typically 10% from the measured ones, and within 25% four times in five, though small ones can be far off."}, "notes": ["The gradients are for atoms at rest. Vzz is the tensor's principal value of largest size. A coupling is the size of eQVzz/h, for the isotope's tabulated quadrupole moment Q (Stone, IAEA, INDC(NDS)-0833, 2021). A site's number counts its element's sites in the structure's order.", "The remaining notes are on the crystal's structure and ground state.", "r²SCAN binds monovalent Cu in oxides too weakly against divalent Cu and the metal, by about 0.1 eV for each Cu atom in our test against measurement. So it makes Cu₂O unstable against CuO and Cu, though the real one is stable.", "r²SCAN puts Cu's and Ag's filled d levels too high, so such a compound's gap is typically 0.8 to 1.5 eV too narrow, and can close."], "caution": "Some of these results are doubtful; see the notes after them.", "structure": {"cell": {"a": 2.834, "b": 10.689, "c": 4.382}, "sites": [["Cu", "4d", 0, 0.278, 0], ["Si", "2a", 0, 0, 0.0418], ["O", "2b", 0, 0.5, 0.341], ["O", "4d", 0, 0.1264, 0.2458]], "relaxed_in": "r²SCAN", "starting_structure": "a guess, made by putting other elements into a known structure and scaling its cell"}, "values": {"sites": {"Cu": {"Vzz_1e21_V_per_m2": 9.13, "asymmetry": 0.05, "Vzz_axis": "at 85° to its shortest bond (to O)", "isotope": "63Cu", "quadrupole_coupling_size_MHz": 48.6, "highest_NQR_line_MHz": 24.3}, "Si": {"Vzz_1e21_V_per_m2": 2.43, "asymmetry": 0.75}, "O1": {"Vzz_1e21_V_per_m2": 8.58, "asymmetry": 0.55, "isotope": "17O", "quadrupole_coupling_size_MHz": 5.31, "highest_NQR_line_MHz": 1.51}, "O2": {"Vzz_1e21_V_per_m2": 6.64, "asymmetry": 0.85, "isotope": "17O", "quadrupole_coupling_size_MHz": 4.11, "highest_NQR_line_MHz": 1.11}}}, "ground_state": {"method": "r²SCAN", "program": "dft", "energy_above_hull_meV_per_atom": 231, "magnetic_order": "none"}, "notes_on_the_results": {"notes": ["Among the atoms of Cu, Vzz lies along 2 different directions.", "By Löwdin's projections, Cu's d orbitals hold 9.77 electrons, and dxy + dx²−y² − (dxz + dyz)/2 − dz² is −0.02, with z along the axis of Vzz. These counts move charge from anions to cations, so they compare only between sites with like neighbours, and to about 0.03 electron. A positive imbalance makes Vzz more positive, but uneven p orbitals, which aren't counted, often outweigh it.", "Where the asymmetry is near 1, Vzz's sign and axis say little.", "The remaining notes are on the crystal's structure and ground state.", "The crystal's relaxation moved far from the starting structure."]}, "run_times": {"this_property": ["r²SCAN single point with electric field gradients (6 atoms, 588 k-points): 7 s on 4 vCPUs (AMD EPYC).", "r²SCAN single point (6 atoms, 588 k-points): 12 s on 4 vCPUs (AMD EPYC).", "Together these used 76 vCPU-seconds."]}}